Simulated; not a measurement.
{"formula": "SnGe6Se8", "space_group": "R-3", "property": "band gap", "method": {"name": "HSE06, without phonons or spin–orbit coupling, but for the values that name the coupling", "program": "dft", "known_error": "In our tests on 27 semiconductors to which it gave under 1 eV, HSE06 missed the measured gap by 0.2 eV on average."}, "notes": ["HSE06's band edges were sought on its k-mesh, at points where the ground state's bands lie at or near their edges, and where its own levels pointed to a narrower gap. So a place that symmetry doesn't fix is usually taken from those bands, and is only rough.", "The change that spin–orbit coupling makes to the gap is from HSE06 made self-consistent with it.", "Coordinates of k are in the reciprocal axes of the conventional cell."], "structure": {"cell": {"a": 9.189, "c": 15.942}, "sites": [["Sn", "3a", 0, 0, 0], ["Ge", "18f", 0.0042, 0.2418, 0.3624], ["Se", "6c", 0, 0, 0.2829], ["Se", "18f", 0.0356, 0.7709, 0.0926]], "relaxed_in": "r²SCAN+rVV10", "starting_structure": "a calculated one from the Alexandria database"}, "values": {"band_gap_eV": 0.87, "gap_type": "indirect", "valence_top_at": "near k = (0.38, −0.31, 1.1)", "conduction_bottom_at": "near k = (0, 0, 1)", "least_direct_gap_eV": 0.95, "least_direct_gap_at": "zone-boundary point k = (0, 0, 1.5)", "band_gap_with_spin_orbit_eV": 0.86, "least_direct_gap_with_spin_orbit_eV": 0.94}, "ground_state": {"method": "r²SCAN+rVV10", "program": "dft", "energy_above_hull_meV_per_atom": 85, "band_gap_eV": 0.57, "band_gap_with_spin_orbit_eV": 0.57, "magnetic_order": "none"}, "notes_on_the_results": {"notes": ["At their nearest, the two edges' k-points lie 0.28 Å⁻¹ apart."]}, "run_times": {"this_property": ["HSE06 single point with band energies, 2 runs (15 atoms): 35 s (3×3×3 k-mesh, bands at 2 k-points) and 90 s (50 k-points, bands at 4 k-points) on 16 vCPUs.", "HSE06+SOC single point with band energies (15 atoms, 3×3×3 k-mesh, bands at 2 k-points): 5.3 min on 32 vCPUs (Intel Xeon).", "Together these used 3.4 vCPU-hours."]}}